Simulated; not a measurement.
{"formula": "SnO2", "space_group": "P4_2/mnm", "property": "Seebeck coefficient against doping and temperature", "of": {"carriers": "electrons"}, "method": {"name": "Boltzmann equation at a constant relaxation time, on r²SCAN's bands with spin–orbit coupling", "program": "The DFT code and BoltzTraP2 26.3.1", "known_error": "In our only tests with gaps over 1 eV in r²SCAN, on three oxides and TiCoSb, whose gaps reach 2.2 eV, it fell short of all 14 measured coefficients, typically by a third."}, "notes": ["BoltzTraP2 interpolated the bands from 99 k-points that symmetry leaves distinct, and misses further points near the edges by about 1 meV.", "Each mass is that of one parabolic band with as many electrons and the same conductivity or Seebeck coefficient.", "The values without an axis are for grains of all orientations side by side.", "While one sign of carrier conducts, the coefficient depends on how the relaxation time changes with energy, and not on its length. The second set of values has scattering in proportion to the density of states, which in doped crystals missed measurements by more, nearly always falling short, and sometimes had the wrong sign.", "The highest power factor is sought among the dopings of 10¹⁷ to 10²¹ per cm³ that give the coefficient the carriers' own sign, and leave the Fermi level within 0.5 eV of the gap.", "Doping only moves the Fermi level in the static crystal's bands, which is crude at 10²¹ per cm³. Phonon drag and polarons are left out, and whether the crystal can be so doped or so heated isn't calculated.", "The remaining notes are on the crystal's structure and ground state.", "The gap of an oxide of Zn, Cd, In or tetravalent Sn in r²SCAN is often half the real one."], "caution": "Some of these results are doubtful; see the notes after them.", "structure": {"cell": {"a": 4.76, "c": 3.201}, "sites": [["Sn", "2a", 0, 0, 0], ["O", "4f", 0.3059, 0.3059, 0]], "relaxed_in": "r²SCAN", "starting_structure": "a measured one from the Crystallography Open Database"}, "values": {"net_doping_per_cm3": [1e+18, 1e+19, 1e+20, 1e+21], "seebeck_coefficient_microvolt_per_K": {"300 K": [-300, -126, -33, null], "600 K": [-390, -201, -64, null], "900 K": [-444, -251, -93, null]}, "seebeck_coefficient_with_scattering_by_density_of_states_microvolt_per_K": {"300 K": [-252, -90, -17, null], "600 K": [-340, -156, -35, null], "900 K": [-392, -201, -55, null]}, "seebeck_coefficient_by_axis_microvolt_per_K": {"a": {"300 K": [-300, -125, -32, null], "600 K": [-390, -201, -64, null], "900 K": [-444, -251, -93, null]}, "c": {"300 K": [-300, -126, -33, null], "600 K": [-390, -201, -65, null], "900 K": [-444, -251, -94, null]}}, "conductivity_over_relaxation_time_1e18_per_ohm_m_s": {"300 K": [0.13, 1.2, 11, null], "600 K": [0.12, 1.2, 11, null], "900 K": [0.12, 1.1, 10, null]}, "conductivity_over_relaxation_time_by_axis_1e18_per_ohm_m_s": {"a": {"300 K": [0.12, 1.2, 10, null], "600 K": [0.11, 1.1, 10, null], "900 K": [0.11, 1.1, 9.8, null]}, "c": {"300 K": [0.14, 1.4, 12, null], "600 K": [0.14, 1.3, 12, null], "900 K": [0.13, 1.3, 12, null]}}, "undoped_seebeck_coefficient_microvolt_per_K": {"900 K": -814}, "undoped_seebeck_coefficient_with_scattering_by_density_of_states_microvolt_per_K": {"900 K": -1003}, "undoped_seebeck_coefficient_by_axis_microvolt_per_K": {"a": {"900 K": -782}, "c": {"900 K": -871}}, "undoped_conductivity_over_relaxation_time_1e18_per_ohm_m_s": {"900 K": 9.1e-05}, "undoped_conductivity_over_relaxation_time_by_axis_1e18_per_ohm_m_s": {"a": {"900 K": 8.6e-05}, "c": {"900 K": 9.9e-05}}, "undoped_carriers_of_each_sign_per_cm3": {"900 K": 700000000000000.0}, "fermi_level_above_the_conduction_band_bottom_eV": {"300 K": [-0.02, 0.07, 0.33, null], "600 K": [-0.1, 0.04, 0.32, null], "900 K": [-0.21, -0.01, 0.31, null]}, "conductivity_mass_in_electron_masses": {"300 K": [0.22, 0.23, 0.26, null], "600 K": [0.23, 0.24, 0.27, null], "900 K": [0.24, 0.25, 0.27, null]}, "seebeck_mass_in_electron_masses": {"300 K": [0.22, 0.22, 0.23, null], "600 K": [0.22, 0.22, 0.24, null], "900 K": [0.23, 0.23, 0.24, null]}, "highest_power_factor_over_relaxation_time_1e10_W_per_m_K2_s": {"300 K": 1.9, "600 K": 5.3, "900 K": 9.7}, "doping_at_that_power_factor_per_cm3": {"300 K": 9e+18, "600 K": 3e+19, "900 K": 5e+19}, "seebeck_coefficient_at_that_power_factor_microvolt_per_K": {"300 K": -133, "600 K": -133, "900 K": -135}, "gap_of_these_bands_eV": 1.77}, "ground_state": {"method": "r²SCAN", "program": "dft", "energy_above_hull_meV_per_atom": 0, "magnetic_order": "none"}, "notes_on_the_results": {"notes": ["The bands have a gap of 1.77 eV, against a gap of 1.77 eV without spin–orbit coupling.", "Within 0.3 eV of their bottom, the conduction bands have minima at Γ (one valley).", "The undoped values hang on the gap, and the coefficient above all on the assumption that electrons and holes have the same relaxation time. At 900 K they hold only for a perfect crystal, since a real one's defects can outnumber so few carriers. At 900 K the coefficient can be tens of μV/K off, since the sums count no state over 18 kT from the Fermi level. At 300 and 600 K the gap is too wide for the sums to give them.", "A null Seebeck coefficient at one doping is where the Fermi level would lie over 0.5 eV beyond the gap, which wasn't calculated."]}, "run_times": {"this_property": ["r²SCAN+SOC single point with band energies, 4 runs (6 atoms, 175 k-points): from 12 s (bands at 3 k-points) to 43 s (bands at 64 k-points) on 4 vCPUs, summing to 1.8 min.", "BoltzTraP2, band interpolation and Boltzmann transport (6 atoms, 5 bands, 99 irreducible k-points): 16 s on 4 vCPUs (AMD EPYC).", "BoltzTraP2, band interpolation and search for valleys (6 atoms, 5 bands, 99 irreducible k-points): 12 s on 4 vCPUs (AMD EPYC).", "Together these used 9.0 vCPU-minutes."]}}